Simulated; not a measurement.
{"material": "Ni₃Al₄ with Pb on 3 of 32 Al sites", "family": "alloyed compounds of solder joints and wire bonds", "design": {"compound": "Ni3Al4", "pad_additive": "none", "pad_percent": 50, "solder_additive": "Pb", "solder_percent": 10}, "formula": "Ni24Al29Pb3", "started_from": "a structure of the plain compound from a list of calculated crystals, which a learned potential may have relaxed", "space_group_of_that_start": "Ia-3d", "method": "r²SCAN, at 0 K, with the cell and atoms relaxed and without spin–orbit coupling", "check_against_measurements": {"summary": "For plain compounds the change of volume passed its check against diffraction, where differences between two missed by 1.6 percentage points (root mean square, 106 crystals), or 2.1 for those of Fe and Co (19). So did an additive's effect on it in alloys without Fe or Co, missing by 0.8 in 10 series. The heat was compared with calorimetry on 52 crystals, and on 11 additions, whose effects it missed by 3.7 kJ for each mole of atoms, against a bar of 2.5, and the energy above rivals is unchecked.", "properties": {"change of volume": {"bar": "missed, with an error in an additive's effect of 1.01 percentage points in alloys with Fe or Co, the only ones that missed, against a bar of 1 and 1.7 for predicting no change", "least_change_taken_as_resolved": "2.2 percentage points"}, "heat of reaction": {"bar": "missed, with an error in a change of 11 kJ for each mole of atoms, against a bar of 8 and 27 for predicting no change", "least_change_taken_as_resolved": "11.1 kJ/mol of atoms"}}}, "warnings": "The compound is in the lowest of the ordered structures that were tried, which isn't always the one that is known, and it may form only when hot or under pressure. Most measured compounds of Cu, Ni, Fe and Co give out more heat than is calculated, so a positive heat needn't mean that one doesn't form. The rivals are the elements and a list of binary compounds, calculated in the same way, with no solid solutions or ternary compounds. Phonons aren't tested.", "volume_change_on_forming_from_the_solid_elements_percent": -6.37, "heat_of_formation_kJ_per_mole_of_atoms": -50.6, "energy_above_its_rivals_kJ_per_mole_of_atoms": 9.81, "rivals_lowest_mixture_by_shares_of_the_atoms": {"Pb": 0.054, "Ni3Al4": 0.625, "NiAl": 0.321}, "largest_move_of_an_atom_on_relaxing_angstrom": 0.22, "largest_strain_of_the_cells_shape_percent": 0.7, "passes_the_test_of_stability": false, "test_of_stability": "On relaxing, no atom moves by over 0.6 Å and the cell's shape strains by at most 12%. The crystal also lies at most 5 kJ for each mole of atoms above its rivals, or, if the compound without additives already lies above its own rivals, at most 5 kJ more than that.", "volume_cubic_angstrom_per_atom": 13.498, "density_g_per_cm3": 6.179, "structure_before_relaxing": {"cell_angstrom": [[8.1162, 4.6859, 3.3134], [-8.1162, 4.6859, 3.3134], [0.0, -9.3718, 3.3134]], "symbols": ["Al", "Al", "Al", "Al", "Al", "Al", "Al", "Al", "Al", "Al", "Al", "Al", "Al", "Al", "Al", "Al", "Al", "Al", "Al", "Al", "Al", "Al", "Al", "Al", "Al", "Al", "Al", "Al", "Pb", "Pb", "Pb", "Al", "Ni", "Ni", "Ni", "Ni", "Ni", "Ni", "Ni", "Ni", "Ni", "Ni", "Ni", "Ni", "Ni", "Ni", "Ni", "Ni", "Ni", "Ni", "Ni", "Ni", "Ni", "Ni", "Ni", "Ni"], "fractional_positions": [[0.5, 0.0, 0.5], [0.5, 0.5, 0.5], [0.5, -0.0, 0.0], [0.0, 0.5, 0.0], [0.5, 0.5, 0.0], [-0.0, 0.5, 0.5], [-0.0, -0.0, -0.0], [-0.0, 0.0, 0.5], [0.75, 0.99141, 0.74141], [0.75859, 0.50859, 0.75], [0.74141, 0.99141, 0.25], [0.99141, 0.25, 0.74141], [0.50859, 0.75, 0.75859], [0.25, 0.74141, 0.99141], [0.74141, 0.75, 0.99141], [0.99141, 0.74141, 0.75], [0.75859, 0.25, 0.50859], [0.50859, 0.75859, 0.25], [0.25, 0.50859, 0.75859], [0.75, 0.75859, 0.50859], [0.25, 0.00859, 0.25859], [0.24141, 0.49141, 0.25], [0.25859, 0.00859, 0.75], [0.00859, 0.75, 0.25859], [0.49141, 0.25, 0.24141], [0.75, 0.25859, 0.00859], [0.25859, 0.25, 0.00859], [0.00859, 0.25859, 0.25], [0.24141, 0.75, 0.49141], [0.49141, 0.24141, 0.75], [0.75, 0.49141, 0.24141], [0.25, 0.24141, 0.49141], [0.75, 0.50628, 0.99372], [0.24372, 0.25628, 0.75], [0.99372, 0.24372, 0.98743], [0.50628, 0.51257, 0.25628], [0.25628, 0.75, 0.24372], [0.51257, 0.25628, 0.50628], [0.98743, 0.99372, 0.24372], [0.99372, 0.75, 0.50628], [0.50628, 0.99372, 0.75], [0.25628, 0.50628, 0.51257], [0.24372, 0.98743, 0.99372], [0.75, 0.24372, 0.25628], [0.25, 0.49372, 0.00628], [0.75628, 0.74372, 0.25], [0.00628, 0.75628, 0.01257], [0.49372, 0.48743, 0.74372], [0.74372, 0.25, 0.75628], [0.48743, 0.74372, 0.49372], [0.01257, 0.00628, 0.75628], [0.00628, 0.25, 0.49372], [0.49372, 0.00628, 0.25], [0.74372, 0.49372, 0.48743], [0.75628, 0.01257, 0.00628], [0.25, 0.75628, 0.74372]]}, "structure_after_relaxing": {"cell_angstrom": [[8.144, 4.7019, 3.2901], [-8.144, 4.7019, 3.2901], [0.0, -9.4039, 3.2901]], "symbols": ["Al", "Al", "Al", "Al", "Al", "Al", "Al", "Al", "Al", "Al", "Al", "Al", "Al", "Al", "Al", "Al", "Al", "Al", "Al", "Al", "Al", "Al", "Al", "Al", "Al", "Al", "Al", "Al", "Pb", "Pb", "Pb", "Al", "Ni", "Ni", "Ni", "Ni", "Ni", "Ni", "Ni", "Ni", "Ni", "Ni", "Ni", "Ni", "Ni", "Ni", "Ni", "Ni", "Ni", "Ni", "Ni", "Ni", "Ni", "Ni", "Ni", "Ni"], "fractional_positions": [[0.51958, -0.00071, 0.49646], [0.50068, 0.50068, 0.50068], [0.50146, -0.00214, 0.00276], [0.00276, 0.50146, -0.00214], [0.49646, 0.51958, -0.00071], [-0.00071, 0.49646, 0.51958], [0.00359, 0.00359, 0.00359], [-0.00214, 0.00276, 0.50146], [0.75276, 0.99187, 0.74615], [0.76175, 0.5111, 0.74711], [0.74052, 0.98865, 0.24959], [0.98865, 0.24959, 0.74052], [0.5111, 0.74711, 0.76175], [0.24959, 0.74052, 0.98865], [0.74615, 0.75276, 0.99187], [0.99187, 0.74615, 0.75276], [0.75674, 0.24925, 0.50659], [0.50659, 0.75674, 0.24925], [0.24925, 0.50659, 0.75674], [0.74711, 0.76175, 0.5111], [0.25184, 0.00914, 0.26002], [0.24601, 0.48495, 0.24641], [0.24612, 0.00072, 0.76251], [0.00072, 0.76251, 0.24612], [0.48495, 0.24641, 0.24601], [0.76251, 0.24612, 0.00072], [0.26002, 0.25184, 0.00914], [0.00914, 0.26002, 0.25184], [0.22668, 0.74576, 0.47779], [0.47779, 0.22668, 0.74576], [0.74576, 0.47779, 0.22668], [0.24641, 0.24601, 0.48495], [0.75761, 0.51336, 0.98522], [0.233, 0.25783, 0.75244], [0.99927, 0.24508, 0.98891], [0.50162, 0.51166, 0.25589], [0.25783, 0.75244, 0.233], [0.51166, 0.25589, 0.50162], [0.98891, 0.99927, 0.24508], [0.98522, 0.75761, 0.51336], [0.51336, 0.98522, 0.75761], [0.25589, 0.50162, 0.51166], [0.24508, 0.98891, 0.99927], [0.75244, 0.233, 0.25783], [0.24864, 0.4937, 0.00554], [0.75447, 0.75142, 0.25199], [0.00924, 0.75901, 0.00953], [0.49536, 0.49368, 0.74383], [0.75142, 0.25199, 0.75447], [0.49368, 0.74383, 0.49536], [0.00953, 0.00924, 0.75901], [0.00554, 0.24864, 0.4937], [0.4937, 0.00554, 0.24864], [0.74383, 0.49536, 0.49368], [0.75901, 0.00953, 0.00924], [0.25199, 0.75447, 0.75142]]}, "additives_sites": "One ordered arrangement, the lowest that the learned potential PET-MAD found on relaxing candidates. It also gave the starting volume.", "unused_percentage": "Where the design's additive is \"none\", nothing is added, and the percentage beside it has no effect.", "run_times": ["search of arrangements with the learned potential PET-MAD (56 atoms): 101 s on 16 vCPUs (AMD EPYC).", "r²SCAN relaxation of the cell, 2 runs (56 atoms): 855 to 1,276 s each on 16 vCPUs (AMD EPYC).", "r²SCAN bands in the DFT code (56 atoms): 130 s on 16 vCPUs (AMD EPYC)."]}